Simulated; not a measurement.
{"formula": "Ba3V2O8", "space_group": "R-3m", "property": "point defect", "of": {"defect": "interstitial H"}, "method": {"name": "HSE06 supercell at one k-point, with the atoms held where r²SCAN left them after a search in PBEsol, and corrected for its size", "program": "VASP 6.6.1, with our DFT code for the band gap and the permittivities, and pydefect 0.10.1 for the correction", "known_error": "This sort of defect wasn't checked systematically, but donors' levels deeper than 0.1 eV were 0.3 eV from measured ones on average, and anion vacancies' 0.5 eV."}, "notes": ["Charges from +1 to −3 were calculated, in a supercell of 52 atoms whose images lie 9.8 Å apart. There, at one mean-value k-point, away from Γ, VASP relaxed 16 defect structures with PBEsol, and then, with r²SCAN, the best at each charge that the defect held. A relaxation stops, often at its first step in the second functional, once it is predicted to gain under 4 meV more in the first or 8 meV in the second, and that gain is counted. One that runs out of steps may have up to 50 meV left. The size correction (after Kumagai and Oba) uses a static permittivity of 10 to 24 by axis.", "The study in r²SCAN has these doubts. A charge more negative than −1 would be unusual for this defect, and isn't counted. Its last electrons may be trapped on the host's atoms beside it. Whether a charge more negative than −1 is stable isn't known, since that turns on an energy that this method can't give. The hybrid ran only on its structures, so a level beside a charge of −2 isn't settled here either.", "Only its likeliest places were calculated, so a lower one may have been missed. Only the nearest neighbours are listed, so longer bonds may be left out.", "In such a compound of V, HSE06's gap may be too wide as well as too narrow, and the levels' depths err with it.", "The remaining notes are on the crystal's structure and ground state.", "In our tests on thirteen oxides of pentavalent V, the gap in r²SCAN was from 13% narrower than the measured one to 30% wider, and more often wider."], "caution": "Some of these results are doubtful; see the notes after them.", "values": {"host_band_gap_eV": 5.38, "stable_charges": null, "transition_levels": [{"charges": "+1/0", "above_valence_band_eV": 3.7, "below_conduction_band_eV": 1.68}]}, "structure": {"cell": {"a": 5.79, "c": 21.344}, "sites": [["Ba", "3a", 0, 0, 0], ["Ba", "6c", 0, 0, 0.2051], ["V", "6c", 0, 0, 0.4072], ["O", "6c", 0, 0, 0.3276], ["O", "18h", 0.161, 0.839, 0.5657]], "relaxed_in": "r²SCAN", "starting_structure": "a measured one from the Crystallography Open Database"}, "ground_state": {"method": "r²SCAN", "program": "our DFT code", "energy_above_hull_meV_per_atom": 0, "magnetic_order": "none"}, "notes_on_the_results": {"notes": ["VASP then ran HSE06 on four of the defect's structures and on the perfect cell, with the atoms held. Those are the states that were stable in r²SCAN or might become so, and the hybrid hasn't tested any other charge. The valence-band top is the perfect cell's highest level, moved by r²SCAN's step from its k-point to the true top, and the gap of 5.4 eV is HSE06's by our DFT code.", "At a charge of −1 it was run only without spin, between two states that have spin. So a lower state there may have been missed, and the level that skips it isn't settled.", "As the Fermi level rises through the gap, the defect's charge seems to go from +1 to 0, then −2. (+1/0) lies 3.70 eV above the valence-band top and 1.68 eV below the conduction-band bottom. (0/−2) isn't settled, and came out 4.89 eV above the valence-band top and 0.49 eV below the conduction-band bottom. It takes more than one electron at once (negative U), and there the charge −1 lies 0.23 eV higher.", "Counting from the valence-band top, the study from r²SCAN's energies, in the same gap, has (+1/0) at 4.08 eV; (0/−1) at 4.48 eV; (−1/−2) at 4.99 eV. Not all of that study's levels are settled.", "At a charge of +1, it has 1 O at 1.10 Å. At a charge of 0, with one unpaired electron and 96% of the atoms' spin on one V, it has 1 O at 1.04 Å. At a charge of −2, with one unpaired electron and 91% of the atoms' spin on one V, it has 2 V at 1.92 to 2.71 Å and 1 Ba at 2.73 Å, and 2 O atoms have moved 0.7 Å away from it.", "At a charge of −2, HSE06 leaves a force of 0.7 eV/Å, net of any in the perfect cell, on an atom, so that state might gain up to some tenths of an eV by relaxing."]}, "run_times": {"this_property": ["Our DFT code, r²SCAN single point (13 atoms, 4×4×4 k-mesh): 16 s on 4 vCPUs (Intel Xeon Platinum 8488C).", "Our DFT code, HSE06 single point with band energies (13 atoms, 25 k-points, bands at 3 k-points): 24 s on 16 vCPUs (AMD EPYC).", "Our DFT code, r²SCAN single point with band energies (13 atoms, 108 k-points, bands at 4 k-points): 6 s on 4 vCPUs (AMD EPYC).", "Our DFT code, r²SCAN DFPT Γ-point phonons, permittivity and Born charges with their ground state (13 atoms, 4×4×4 k-mesh, 4×4×4 k-mesh for the density and further k-points of its own for the field's response): 41 s on 4 vCPUs (AMD EPYC 9R45).", "pydefect, finite-size charge corrections, 20 runs: 2 to 3 s each on 4 vCPUs (Intel Xeon), summing to 43 s.", "Its runs, timed or not, include those on the perfect crystal, and the semilocal search for the defect's structures."]}}